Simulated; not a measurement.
{"formula": "CsInTe2", "space_group": "C2/c", "property": "the band gap in the modified Becke–Johnson potential, a semilocal stand-in for a hybrid", "method": {"name": "the mBJ potential, starting from the crystal as relaxed in r²SCAN+rVV10", "program": "VASP 6.6.1", "run_in": "mBJ", "in_general": "Tran and Blaha's potential (2009) is made for gaps. It is self-consistent on the ground state's structure and magnetic order, without spin–orbit coupling. In our tests against measured gaps, it erred by 0.2 eV without bias for 29 common s–p semiconductors, where r²SCAN was 0.55 too low. mBJ averaged 0.7 too low for wide-gap insulators, 0.4 for empty d shells and 1.3 for copper(I). Open d shells can be far off. VASP gives the potential and its levels, and our own scripts find the band edges.", "caveats": ["The authors of mBJ fitted its two parameters to the measured band gaps of 23 solids, and this crystal may have been among them."]}, "structure": {"cell": {"a": 12.387, "b": 12.387, "c": 18.161, "beta": 99.83}, "sites": [["Cs", "8f", 0.0354, 0.1874, 0.3966], ["Cs", "8f", 0.2158, 0.4368, 0.1125], ["In", "8f", 0.1028, 0.1871, 0.6647], ["In", "8f", 0.1463, 0.4368, 0.8334], ["Te", "4e", 0, 0.4209, 0.25], ["Te", "4e", 0, 0.9542, 0.25], ["Te", "8f", 0.0471, 0.3127, 0.9314], ["Te", "8f", 0.2042, 0.0606, 0.5679], ["Te", "8f", 0.2337, 0.188, 0.2513]], "relaxed_in": "r²SCAN+rVV10", "starting_structure": "a measured one from the Crystallography Open Database"}, "values": {"band_gap_in_mBJ_in_eV": 2.21, "excess_of_the_least_direct_gap_over_the_band_gap_in_mBJ_in_eV": 0}, "notes_on_the_results": {"notes": ["Band gap in mBJ, by VASP, on the structure that r²SCAN+rVV10 gave: 2.21 eV, direct, at Γ.", "The potential's strength c, which follows from the cell's mean of |∇ρ|/ρ, is 1.24. Becke and Johnson's own potential has c = 1.", "Band gap in r²SCAN+rVV10 itself, by our DFT code in the ground state: 1.91 eV, direct, at Γ."]}, "run_times": {"this_calculation": ["VASP, mBJ ground state and band-edge search (32 atoms, 9 k-points): 64 min on 16 vCPUs (AMD EPYC)."]}}